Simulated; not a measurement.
{"formula": "Mo5Si3", "space_group": "I4/mcm", "property": "dilute substitutional solute", "of": {"solute": "Zr"}, "method": {"name": "r²SCAN supercell, relaxed in a fixed cell and corrected for its strain", "program": "dft", "known_error": "In pure non-magnetic metals, plain r²SCAN missed 22 measured heats of solution by 0.13 eV on average and up to 0.5, 32 changes of volume by 0.6 Å³ and up to 3.8, with transition metals' the worst, and 18 bindings with a vacancy by 0.07 eV and up to 0.2, and all three heats at saturation were 0.3 to 0.7 eV too high; no compound was checked."}, "notes": ["One atom of Zr took the place of one of Mo or Si in a supercell of 48 atoms that repeats every 9.6 Å, and the atoms were relaxed in the fixed cell. Each of four unlike sites was calculated.", "No site between the atoms was calculated. Each relaxation kept its starting symmetry, so a lower form with less would have been missed. Zero-point motion and the entropy of vibrations are left out.", "An element's sites are numbered in the order in which the structure lists them."], "values": {"replaces": "Mo", "site": ["Mo", "16k", 0.0768, 0.2239, 0], "heat_of_solution_from_its_element_eV": -0.95, "chemical_potential_of_the_replaced_atom_for_that_heat_from_its_element_eV": -0.31, "heat_of_solution_at_saturation_eV": 0.67, "change_of_volume_Å3_per_solute_atom": 6.2}, "structure": {"cell": {"a": 9.64, "c": 4.895}, "sites": [["Mo", "4b", 0, 0.5, 0.25], ["Mo", "16k", 0.0768, 0.2239, 0], ["Si", "4a", 0, 0, 0.25], ["Si", "8h", 0.1672, 0.6672, 0]], "relaxed_in": "r²SCAN", "starting_structure": "a measured one from the Crystallography Open Database"}, "ground_state": {"method": "r²SCAN", "program": "dft", "energy_above_hull_meV_per_atom": 0, "magnetic_order": "none"}, "notes_on_the_results": {"notes": ["Its heat of solution on Mo2 is −0.95 eV, counted from ω-Zr (space group P6/mmm, lower in r²SCAN than its usual form), so dissolving it gives off heat. That is for the growth of the host that favours the solute most, with a chemical potential, counted from the element at 0 K, of −0.31 eV for Mo, in equilibrium with solid MoSi₂ from the Materials Project. It would be −0.15 eV on Mo1, 1.81 eV on Si2 and 3.48 eV on Si1, in the growth that favours each. So those differences aren't site preferences. In a growth in which the host is poorest in Mo, the Zr prefers the site of Mo2 to that of Si2 by 2.96 eV. In a growth in which the host is poorest in Si, the Zr prefers the site of Mo2 to that of Si2 by 2.64 eV. At saturation the heat on Mo2 is 0.67 eV, with chemical potentials, counted from the elements at 0 K, of −1.50 eV for Zr and −0.19 eV for Mo, in equilibrium with solid Mo₃Si from the Materials Project and solid Zr₂Mo₃Si₄ (structure by analogy). That heat depends on how stable solid Zr₂Mo₃Si₄ really is, for which only a predicted structure was used. The higher that is, the less dissolves.", "Relaxing moves the nearest atoms: 6 Si by 0.06 Å outwards on average; 5 Mo by 0.03 Å outwards on average. By the cell's stress and the host's bulk modulus, each atom of Zr would swell the crystal by 6.2 Å³, or 44% of a mean atom's volume. For the fixed cell's strain, 0.03 eV has been taken off its energy there. The Zr has next to no moment."]}, "run_times": {"this_property": ["Choice of a supercell: 2 s on 16 vCPUs (AMD EPYC).", "r²SCAN single point, 11 runs: from 35 s (48 atoms, 3×3×3 k-mesh, spin-polarised) to 2.3 min (48 atoms, 200 k-points) on 16 vCPUs (AMD EPYC), summing to 12 min.", "r²SCAN relaxation in a fixed cell, 8 runs (48 atoms, 3×3×3 k-mesh): from 21 s (4 steps) to 43 s (6 steps) on 16 vCPUs (AMD EPYC), summing to 4.2 min.", "Together these used 4.3 vCPU-hours.", "Its runs, timed or not, include those on the perfect crystal, but not any shared ones behind its elements' energies and its competing phases."]}}